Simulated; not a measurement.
{"formula": "CeAuGe", "space_group": "P6_3mc", "property": "orbital make-up of the electronic states", "method": {"name": "r²SCAN, with Löwdin's projections of the states", "program": "our DFT code", "known_error": "In our tests on 61 crystals, our DFT code and VASP agreed within 0.05 eV on a centre and 1 point on a share nine times in ten, but another choice of orbitals often changes a share by 10 to 60% of itself, and typically moves a centre by 0.1 eV, or by 0.3 for an early metal's d and 0.7 for a metal's p."}, "notes": ["Our DFT code projects the states on free atoms' orbitals, made orthogonal by Löwdin's method, and our own script averages over energy, so counts and shares are approximate.", "A shell's centre is the mean energy of the middle 80% of its filled states, over all its element's atoms, and its marks are the means around their 10% and 90% points. Its count includes its share of the bonds, so a formally empty shell has one too.", "Energies are from the Fermi level, and states are counted down to −12 eV, or −17 for Ce 5d, Ge 4s and Ge 4p. A shell may have gaps between its marks, so its centre is a mean and needn't be a level. Weight in a distant band can pull a mark far out, and the centre too.", "Densities of states are of both spins, and are converged to about 5%, except beside narrow peaks and in dips. Those at the Fermi level are averaged over about 0.1 eV, so beside a steep edge they take in its tail.", "The rest of the states lies in shells that aren't named, such as most elements' outer s, or in no orbital, as between the atoms. Most metals' empty p shells aren't projected on, so their neighbours' counts and shares take in part of that weight.", "The d shell of Ce is wide enough to take in part of the neighbours' states, so its weight in the filled states and at the Fermi level can be too high.", "These states are calculated without spin–orbit coupling, which would split Au 5d and Ce 4f.", "The remaining notes are on the crystal's structure and ground state.", "r²SCAN leaves the 4f electron of trivalent Ce at the Fermi level, which can make an insulator a metal. A partly filled 4f shell has several states in r²SCAN, and a calculation can end in one that is up to 0.1 eV per atom above the lowest.", "r²SCAN can give a metal moments that are too large, or that the real one lacks, and can choose the wrong order."], "caution": "The crystal's structure or ground state is in some doubt; see the notes after the results.", "structure": {"cell": {"a": 4.47, "c": 8.046}, "sites": [["Ce", "2a", 0, 0, 0], ["Au", "2b", "1/3", "2/3", 0.2355], ["Ge", "2b", "1/3", "2/3", 0.7744]], "relaxed_in": "r²SCAN", "starting_structure": "a measured one from the Crystallography Open Database"}, "values": {"filled_shells": {"Ce 5d": {"electrons_per_atom": 2.0, "centre_eV": -3.08, "lower_mark_eV": -7.8, "upper_mark_eV": -1.0}, "Ce 4f": {"electrons_per_atom": 1.2, "centre_eV": -0.55, "lower_mark_eV": -1.8, "upper_mark_eV": -0.4}, "Au 5d": {"electrons_per_atom": 9.5, "centre_eV": -5.43, "lower_mark_eV": -6.2, "upper_mark_eV": -4.3}, "Ge 4s": {"electrons_per_atom": 1.4, "centre_eV": -8.89, "lower_mark_eV": -9.9, "upper_mark_eV": -3.8}, "Ge 4p": {"electrons_per_atom": 3.2, "centre_eV": -2.73, "lower_mark_eV": -6.1, "upper_mark_eV": -1.0}}, "states_at_the_fermi_level_per_eV_per_atom": 0.084, "mean_states_per_eV_per_atom_in_ranges_from_the_fermi_level": {"−1.5 to 0 eV": 0.71, "−0.3 to 0 eV": 0.046, "0 to 0.3 eV": 0.93, "0 to 1.5 eV": 2.46}, "shares_at_the_fermi_level_percent": {"Ce 5d": 54, "Ce 4f": 17, "Ge 4p": 11, "Au 5d": 3, "Ge 4s": 1, "the rest": 14}, "states_at_the_fermi_level_per_eV_per_atom_of_its_element": {"Ce 5d": 0.14, "Ce 4f": 0.043, "Au 5d": 0.007, "Ge 4s": 0.002, "Ge 4p": 0.028}}, "ground_state": {"method": "r²SCAN", "program": "our DFT code", "energy_above_hull_meV_per_atom": 0, "magnetic_order": "antiferromagnetic", "kind_of_order_is_decided_in_this_method": false}, "notes_on_the_results": {"notes": ["Within 1.5 eV of the Fermi level the density of states, per eV and atom and averaged over about 0.1 eV, is highest (7.17) at +1.45 eV. Within 1.5 eV of the Fermi level it is lowest (0.045) at −0.10 eV.", "The remaining notes are on the crystal's structure and ground state.", "The magnetic order is undecided, since the states that were compared may fill their orbitals differently.", "Spin–orbit coupling takes the ground state's density of states at the Fermi level from 0.08 to 0.22 per eV per atom."]}, "run_times": {"this_property": ["Our DFT code, r²SCAN single point with density of states (12 atoms, 200 k-points, 1,080-point k-mesh for the density of states, spin-polarised): 2.5 min on 16 vCPUs (AMD EPYC)."]}}